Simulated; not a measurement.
{"formula": "Mg2Al3TiS8", "space_group": "R-3m", "property": "altermagnetism and spin splitting", "method": {"name": "r²SCAN", "program": "dft", "known_error": "Its classing of a given order agreed with a second analysis for all 137 antiferromagnets in our tests, so it is as sure as the calculated order and structure."}, "notes": ["These values belong to the calculated collinear order, which may well not be the real one, and another order would have others.", "The remaining notes are on the crystal's structure and ground state.", "r²SCAN can choose the wrong magnetic order, or give one to a crystal that really has none."], "caution": "The crystal's structure or ground state is in some doubt; see the notes after the results.", "structure": {"cell": {"a": 7.232, "c": 17.81}, "sites": [["Mg", "6c", 0, 0, 0.3745], ["Al", "9d", 0.5, 0, 0.5], ["Ti", "3a", 0, 0, 0], ["S", "6c", 0, 0, 0.2376], ["S", "18h", 0.1532, 0.8468, 0.0894]], "relaxed_in": "r²SCAN", "starting_structure": "a calculated one from the Materials Project"}, "values": {"is_altermagnet": false, "largest_spin_moment_within_a_sphere_μB": 0.78}, "ground_state": {"method": "r²SCAN", "program": "dft", "energy_above_hull_meV_per_atom": 48, "magnetic_order": "antiferromagnetic"}, "notes_on_the_results": {"notes": ["In the calculated order, spins are opposed in 2/3 of the Ti–Ti pairs at 7.23 Å and in 2/3 at 7.26 Å. The real crystal's pattern can be another.", "It isn't an altermagnet, since a translation takes one spin's atoms to the other's, which makes the two spins' bands the same at every k-point. None of the orders that were searched is one.", "The remaining notes are on the crystal's structure and ground state.", "In its magnetic order, a distortion strains the crystal by up to 0.5% and shifts atoms by up to 0.03 Å, which is averaged out in the structure that is given.", "Without a U, the gap in r²SCAN of a compound with moments on an open d shell can be several times too narrow."]}}